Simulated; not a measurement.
{"formula": "CuSbF6", "space_group": "P-31c", "property": "Mössbauer parameters", "of": {"nucleus": "121Sb"}, "method": {"name": "r²SCAN", "program": "dft", "known_error": "In our tests its isomer shifts missed 16 measured ones by 0.5 mm/s on average, and its quadrupole couplings missed 83 measured ones of various elements, three of them Sb's, by 10% in the median."}, "notes": ["The parameters are for atoms at rest. Velocities are for the γ ray of 37.13 keV. The coupling is eQVzz, for the ground level's tabulated quadrupole moment Q of −543 mb (Stone, IAEA, INDC(NDS)-0833, 2021).", "The isomer shift is against InSb, from the density at the nucleus by a straight line that is fitted to the measured shifts of 16 sites. In our tests that line put InSb itself at +0.47 mm/s, and not at zero. How well it ranks similar crystals hasn't been tested.", "Spin–orbit coupling is left out, which can move the gradients at and beside Sb. In our tests it moved some heavy elements' by next to nothing, and Bi's in Bi₂Se₃ by over half.", "The remaining notes are on the crystal's structure and ground state.", "r²SCAN puts Cu's and Ag's filled d levels too high, so such a compound's gap is typically 1 to 2 eV too narrow, and can close."], "values": {"sites": {"Sb": {"isomer_shift_mm_per_s": 5.99, "quadrupole_coupling_mm_per_s": 0.46, "Vzz_1e21_V_per_m2": -1.05, "asymmetry": 0, "Vzz_axis": "along c"}}}, "structure": {"cell": {"a": 5.157, "c": 9.758}, "sites": [["Cu", "2c", "1/3", "2/3", 0.25], ["Sb", "2b", 0, 0, 0], ["F", "12i", 0.0345, 0.3204, 0.1158]], "relaxed_in": "r²SCAN", "starting_structure": "a calculated one from the Alexandria database"}, "ground_state": {"method": "r²SCAN", "program": "dft", "energy_above_hull_meV_per_atom": 62, "magnetic_order": "none"}, "notes_on_the_results": {"notes": ["By Löwdin's projections, Sb's valence shell holds 1.04 s and 1.43 p electrons, of which the p orbital along the axis of Vzz holds 0.48 electrons, and the two across it 0.47 each on average. These counts move charge from anions to cations, so they compare only between sites with like neighbours, and to about 0.03 electron. In our tests an imbalance of under 0.2 electron followed the gradient poorly. In a few test crystals an s electron was worth about −19 mm/s of shift, and a p electron +1.", "The remaining notes are on the crystal's structure and ground state.", "Spin–orbit coupling takes the ground state's density of states at the Fermi level from 0.12 to 0.00 per eV per atom."]}, "run_times": {"this_property": ["r²SCAN single point with electric field gradients, 2 runs (16 atoms): 11 s (500 k-points) and 16 s (1,183 k-points) on 16 vCPUs (AMD EPYC).", "r²SCAN single point (16 atoms, 500 k-points): 11 s on 16 vCPUs (AMD EPYC).", "Together these used 10 vCPU-minutes."]}}